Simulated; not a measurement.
{"formula": "Li4CrOsO6", "space_group": "C2", "property": "Mössbauer parameters", "of": {"nucleus": "189Os"}, "method": {"name": "r²SCAN", "program": "dft", "known_error": "These runs use the DFT code's usual PAW data, as the ground state did."}, "notes": ["The parameters are for atoms at rest. Velocities are for the γ ray of 36.2 keV. They are calculated without the U, on the structure and in the magnetic order that r²SCAN+U gave. The coupling is eQVzz, for the ground level's tabulated quadrupole moment Q of +860 mb (Stone, IAEA, INDC(NDS)-0833, 2021).", "The hyperfine field rests on the calculated magnetic order, leaves out its orbital and dipolar parts, which can be as large, and isn't given as a value. It has hardly been tested at this nucleus, and may be several times off.", "The isomer shift is against a source of ¹⁸⁹Ir, from the density at the nucleus by a straight line that is fitted to the measured shifts of 5 sites. So few sites, none of them in an alloy, make the known error itself unsure, and three of them are complex ions, which we calculated in salts of our own choice. We haven't compared this nucleus's calculated couplings with measured ones.", "Spin–orbit coupling is left out, which can move the gradients at and beside Os. In our tests it moved some heavy elements' by next to nothing, and Bi's in Bi₂Se₃ by over half.", "The gradients are those of the magnetic state, whose order, uneven filling of the orbitals or slight distortion can give a site a gradient or an asymmetry that the structure's symmetry forbids.", "The gradient at Os depends on how its open d shell is filled, which spin–orbit coupling, left out here, can change. In our tests on four salts of Fe with nearly degenerate d orbitals, the splittings were mostly 1.6 to 3 times too large.", "The remaining notes are on the crystal's structure and ground state.", "With spin–orbit coupling a gap in r²SCAN+U is usually too narrow, so it needn't be nearer the real one than the gap without.", "The magnetic orders were compared without spin–orbit coupling, which is strong on Os, and can change which is lowest.", "r²SCAN+U can choose the wrong magnetic order, or give one to a crystal that really has none."], "caution": "The crystal's structure or ground state is in some doubt; see the notes after the results.", "values": {"sites": {"Os": {"isomer_shift_mm_per_s": -0.11, "quadrupole_coupling_mm_per_s": -1.4, "Vzz_1e21_V_per_m2": -1.96, "asymmetry": 0.51, "Vzz_axis": "at 18° to its shortest bond (to O)", "contact_hyperfine_field_T": null}}}, "structure": {"cell": {"a": 5.049, "b": 8.726, "c": 5.09, "beta": 109.48}, "sites": [["Li", "2a", 0, 0, 0], ["Li", "2a", 0, 0.3184, 0], ["Li", "2a", 0, 0.6633, 0], ["Li", "2b", 0, 0.16, 0.5], ["Cr", "2b", 0, 0.8272, 0.5], ["Os", "2b", 0, 0.4934, 0.5], ["O", "4c", 0.2292, 0.6591, 0.7344], ["O", "4c", 0.2459, 0.4865, 0.2694], ["O", "4c", 0.2498, 0.8356, 0.2685]], "relaxed_in": "r²SCAN+U (U = 1 eV on Cr)", "starting_structure": "a calculated one from the Open Quantum Materials Database"}, "ground_state": {"method": "r²SCAN+U", "program": "dft", "energy_above_hull_meV_per_atom": 0, "magnetic_order": "antiferromagnetic"}, "notes_on_the_results": {"notes": ["At Os the calculation gives a contact hyperfine field of size 119.0 T.", "By Löwdin's projections in the DFT code, Os's d orbitals hold 5.79 electrons, and dxy + dx²−y² − (dxz + dyz)/2 − dz² is +0.01, with z along the axis of Vzz. These counts move charge from anions to cations, so they compare only between sites with like neighbours, and to about 0.03 electron. A positive imbalance makes Vzz more positive, but uneven p orbitals, which aren't counted, often outweigh it.", "The remaining notes are on the crystal's structure and ground state.", "The crystal has moments on Os, which has no U, and in our tests on such compounds the gap in r²SCAN+U was typically a third of HSE06's."]}, "run_times": {"this_property": ["r²SCAN single point with electric field gradients (24 atoms, 192 k-points, spin-polarised): 89 s on 4 vCPUs (Intel Xeon).", "r²SCAN single point (24 atoms, 50 k-points, spin-polarised): 49 s on 4 vCPUs (Intel Xeon).", "r²SCAN single point (24 atoms, 192 k-points, spin-polarised): 31 s on 16 vCPUs (Intel Xeon).", "r²SCAN single point (24 atoms, 192 k-points, spin-polarised): 45 s on 16 vCPUs (Intel Xeon).", "Together these used 29 vCPU-minutes."]}}